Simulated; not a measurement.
{"formula": "CsCl", "space_group": "Pm-3m", "property": "sound speeds, the Debye temperature, and rough estimates of the thermal conductivity", "method": {"name": "Christoffel's equation for sound, starting from the crystal as relaxed in PBEsol", "program": "dft", "run_in": "PBEsol", "by_quantity": ["Debye temperature, longitudinal speed of sound, transverse speed of sound: PBEsol, from the elastic constants"], "in_general": "The elastic constants, from strained cells in the ground state's own method, give the speeds and the Debye temperature. Cahill's model gives the conductivity of a glass, and Slack's formula a rough one for the crystal, with no scattering calculated and the anharmonicity guessed from Poisson's ratio. In our test on 51 measured crystals, with r²SCAN's elastic constants, Slack's was typically off by a factor of 2.6, either way. The ground state's own program gives the stresses. Our own scripts fit the elastic constants to them, and apply the published formulas."}, "structure": {"cell": {"a": 4.068}, "sites": [["Cs", "1a", 0, 0, 0], ["Cl", "1b", 0.5, 0.5, 0.5]], "relaxed_in": "PBEsol", "starting_structure": "a measured one from the Crystallography Open Database"}, "values": {"longitudinal_sound_speed_of_a_polycrystal_in_km/s": 2.82, "shear_sound_speed_of_a_polycrystal_in_km/s": 1.61, "Debye_mean_of_the_sound_speeds_in_km/s": 1.78, "highest_sound_speed_in_any_direction_in_km/s": 3.01, "lowest_sound_speed_in_any_direction_in_km/s": 1.47, "acoustic_impedance_of_a_polycrystal_in_MRayl": 11.7, "Debye_temperature_from_the_elastic_constants_in_K": 165, "least_lattice_thermal_conductivity_at_300_K_by_Cahill's_model_in_W/(m_K)": 0.32, "lattice_thermal_conductivity_at_300_K_by_Slack's_formula_in_W/(m_K)": 3.5}, "notes_on_the_results": {"notes": ["Sound, from the elastic constants by the DFT code's PBEsol: in a polycrystal 2.82 km/s lengthwise and 1.61 in shear, from a bulk modulus of 18.5 GPa, a shear modulus of 10.8 GPa and a density of 4.15 g/cm³. Its acoustic impedance is 11.7 MRayl.", "The three waves' speeds in km/s are 3.01, 1.47 and 1.47 along a. Over all directions they range from 1.47 to 3.01.", "Debye temperature: 165 K, from a mean speed of 1.78 km/s, which is over the single crystal's directions and weights the slowest waves most.", "Cahill's model gives 0.32 W/(m K) at 300 K for the conductivity that its lattice would have as a glass, which is roughly the least that it could have.", "Slack's formula gives 3.5 W/(m K) at 300 K, for 2 atoms in the primitive cell and a Grüneisen parameter of 1.53, which is only guessed from Poisson's ratio, 0.26. No scattering of phonons was calculated."]}, "run_times": {"this_calculation": ["PBEsol relaxation in a fixed cell for the elastic constants, 2 runs (2 atoms, 256 k-points, 1 step): 1 s each on 4 vCPUs (Intel Xeon)."]}}